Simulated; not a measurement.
{"formula": "EuHgSnS4", "space_group": "Ama2", "property": "Bader charges", "method": {"name": "r²SCAN+rVV10, with Bader's analysis of the density", "program": "our DFT code", "known_error": "In our tests on over 100 crystals, our DFT code's and VASP's mean charges of an element differed by 0.01 e in the median, and by about 0.3 e at most, in perchlorates, where our DFT code's match a calculation with all the electrons."}, "notes": ["Sites are numbered by element in the order of the structure's list, and are given only where an element's atoms differ by 0.05 e or more.", "A Bader charge is not an oxidation state: in a salt it's usually smaller, and in an alloy it also counts how the atoms share the space.", "Our own script averages the atoms' charges, and gives any maximum of the density on a bond between two like atoms of a non-metal or metalloid to those atoms.", "The values leave out spin–orbit coupling.", "The remaining notes are on the crystal's structure and ground state.", "r²SCAN can make the volume of a compound of divalent Eu 5% too small.", "r²SCAN puts europium's filled 4f states too high, so the real gap may be much wider than r²SCAN's.", "The ground state's band edges weren't searched for again with spin–orbit coupling, so its gap with that may be too wide. The ground state's two gaps alone don't show whether spin–orbit coupling has inverted the bands.", "With spin–orbit coupling a gap in r²SCAN+rVV10 is usually too narrow, unless the bands are inverted, so it needn't be nearer the real one than the gap without.", "r²SCAN+rVV10 can choose the wrong magnetic order, or give one to a crystal that really has none."], "structure": {"cell": {"a": 10.251, "b": 10.302, "c": 6.617}, "sites": [["Eu", "4a", 0, 0, 0], ["Hg", "4b", 0.25, 0.176, 0.4616], ["Sn", "4b", 0.25, 0.2886, 0.9905], ["S", "4b", 0.25, 0.0832, 0.8024], ["S", "4b", 0.25, 0.4468, 0.7313], ["S", "8c", 0.0678, 0.2663, 0.2198]], "relaxed_in": "r²SCAN+rVV10", "starting_structure": "a calculated one from the Open Quantum Materials Database"}, "values": {"mean_charges_e": {"Eu": 1.58, "Hg": 0.58, "Sn": 1.57, "S": -0.94}, "charges_of_unlike_sites_e": {"S1": -0.89, "S2": -0.98, "S3": -0.93}, "mean_basin_volumes_Å3": {"Eu": 20.5, "Hg": 23.3, "Sn": 17.2, "S": 28.1}}, "ground_state": {"method": "r²SCAN+rVV10", "program": "our DFT code", "energy_above_hull_meV_per_atom": 62, "magnetic_order": "antiferromagnetic"}, "run_times": {"this_property": ["Our DFT code, r²SCAN+rVV10 single point with Bader charges (28 atoms, 72 k-points, spin-polarised): 1.7 min on 16 vCPUs (AMD EPYC)."]}}